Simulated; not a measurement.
{"material": "amorphous SiO₂/largely crystalline HfO₂ with an oxide layer of 75% Dy and 25% Nb", "family": "dipole layers between amorphous silica and largely crystalline hafnia", "design": {"dopant": "Dy", "codopant": "Nb", "share": 25}, "added_cations_1e14_per_cm2": {"Dy": 5.44, "Nb": 1.81}, "method": "Learned potentials made this structure. NEP89 quenched the two films, and PET-MAD relaxed them, and then, with every mass set to 25 u, melted the middle of the stack at 5000 K, held it at 3200 K for 4.5 ps, cooled it to 1400 K in 9 ps and then to 100 K, and relaxed it. r²SCAN in our DFT code at 500 eV (PAW, Γ point, dipole correction) then relaxed it for up to 12 steps, towards 0.12 eV/Å. Atoms tagged 0 stayed where the potentials put them, and those tagged 2 moved as one body. The undoped stacks' and crystalline oxides' values were calculated beforehand in our DFT code, with the same PAW files. A threshold shift is the vacuum step of a blank, which is the same stack with a layer of HfO₂, less this stack's. The learned potential is poor for open 4f shells, so it melted Y in place of Dy, and only the DFT relaxation tells the two apart. There Dy is trivalent, with its 4f electrons held in the core, so their levels are left out of the gap.", "check_against_measurements": "This method missed its check: for six elements, differences between mean shifts were 0.32 V off, where 0.25 was allowed and predicting no change gives 0.44. That supports a large change's direction, and not its size. The other quantities are unchecked. Measured with Dy alone, in other stacks: about −0.25 V from a 1 nm cap, of which an unknown share reached the interface (Van Elshocht et al., Journal of Vacuum Science and Technology B 27, 209, 2009). No measured shift was compared for Nb.", "limits": "There is no silicon channel, gate metal or fixed charge, and the layer was put at the interface by hand. The potentials have no explicit long-range electrostatics. PET-MAD's energies favour large dipoles more than r²SCAN's do, so it probably exaggerates differences between layers. The slab's free faces can set its gap. The melt's height is fixed by an assumed volume for each oxide, which the added thickness mostly repeats.", "note": "This is one small glass. Its step scatters from glass to glass by 0.6 to 1.2 V, depending on the layer, so only the mean of many is a prediction. A state's shares are as our DFT code divides it among the atoms, and another division would give other shares.", "caution": "Some of these results are doubtful; see the notes after them.", "zero_of_the_shifts": "The blank only adds HfO₂ to HfO₂, which should shift nothing, yet its vacuum step lies 0.26 ± 0.05 V from that of the stack with no layer, for an unknown cause. So the zero of these shifts is unsure by about that much, and those from the blank were mostly more negative than the measured ones.", "threshold_shift_of_all_cells_V": {"mean": -0.32, "standard_error": 0.066, "cells": 128, "mean_from_the_stack_with_no_layer": -0.056}, "r2SCAN": {"vacuum_step_hafnia_less_silica_eV": -1.232, "slab_gap_eV": 3.051, "highest_filled_state_shares": {"Si": 0.0, "O": 0.95, "Hf": 0.05, "Dy": 0.0, "Nb": 0.0}, "lowest_empty_state_shares": {"Si": 0.0, "O": 0.31, "Hf": 0.08, "Dy": 0.02, "Nb": 0.59}, "threshold_shift_V": -0.395, "largest_force_left_eV_per_angstrom": 0.118, "dopants": {"Dy": {"effective_coordination_number": 5.48, "oxygen_bond_angstrom": 2.261, "share_of_its_oxygens_on_Si": 0.19, "share_of_its_oxygens_on_Hf": 0.81}, "Nb": {"effective_coordination_number": 5.03, "oxygen_bond_angstrom": 1.938, "share_of_its_oxygens_on_Si": 0.18, "share_of_its_oxygens_on_Hf": 0.73}}, "Si_O_Si_bridges": 43, "oxygens_on_one_Si": 10, "O_O_bonds": 0}, "structure_from_the_learned_potentials": {"cell_angstrom": [10.5, 10.5, 29.0], "elements": "Si Si O O Si O O Si O Si Si Si O O O O Si Si O O O O Si O O O O O Si O Si O O O O O Si O Si O Si O O O O O O O O O Si O Si Si Si Si O Si O O O O O Si Si O O O O O O Si O O O O O O Hf O O O O O Hf O O Hf O Hf O O Hf O O O Hf Hf O Hf Hf O O Hf O O O O Hf Hf O Hf Hf Hf O O O O Hf O O O O O O O Hf O Hf Hf O O Hf O O O O Hf Hf Hf O Hf O O O Dy Dy O Dy O O O Nb Dy O O O O O O O Nb Dy O Dy O", "tags": "1001111011100101110100101010010110101001110001111110100011100001001110101122122121122222211111211212222112122221212111122211111121222121212111221111111111111111111111", "positions_angstrom": [[6.484, 4.663, 12.075], [10.06, 7.42, 6.125], [2.42, 7.739, 7.263], [3.517, 8.095, 9.614], [9.157, 1.686, 14.238], [0.699, 3.479, 9.291], [4.37, 4.401, 9.679], [6.4, 3.985, 6.671], [5.533, 9.883, 10.297], [1.99, 1.292, 11.903], [8.05, 2.198, 11.529], [7.18, 6.887, 5.818], [9.618, 8.591, 7.176], [5.516, 0.406, 12.841], [2.889, 2.609, 8.187], [0.624, 9.751, 9.966], [0.948, 3.678, 10.87], [7.902, 4.383, 9.433], [6.654, 5.325, 5.728], [0.15, 4.947, 11.4], [2.307, 5.9, 5.467], [6.117, 7.909, 5.088], [3.847, 4.737, 11.156], [0.992, 3.598, 6.661], [3.242, 1.873, 12.767], [8.722, 7.001, 5.259], [10.373, 7.39, 10.224], [6.251, 1.048, 8.235], [8.091, 9.01, 7.541], [6.683, 5.622, 13.372], [3.432, 8.661, 8.113], [2.448, 0.929, 10.375], [2.462, 3.998, 11.282], [0.709, 1.144, 8.108], [6.774, 4.926, 10.499], [4.889, 4.062, 7.24], [9.657, 6.055, 10.742], [2.571, 5.163, 7.942], [4.986, 8.916, 5.713], [1.853, 8.083, 11.703], [1.64, 0.217, 9.133], [10.054, 8.789, 12.485], [0.806, 8.001, 5.22], [0.138, 6.085, 6.885], [6.625, 2.439, 6.09], [6.911, 8.793, 12.378], [7.233, 1.102, 10.709], [9.043, 5.494, 9.361], [0.72, 2.301, 11.693], [8.574, 3.106, 10.259], [3.352, 7.823, 11.193], [2.778, 10.134, 8.106], [0.434, 8.599, 11.101], [1.266, 2.675, 7.996], [3.678, 4.028, 8.307], [6.469, 0.862, 6.61], [3.736, 6.299, 11.461], [5.623, 9.566, 11.905], [3.042, 1.269, 15.459], [7.447, 4.266, 7.87], [7.717, 10.283, 6.554], [4.834, 8.659, 7.319], [3.55, 8.438, 5.026], [6.716, 0.158, 9.522], [1.484, 5.181, 6.716], [7.299, 7.582, 7.304], [1.523, 0.055, 12.804], [7.835, 9.577, 9.035], [8.829, 1.339, 12.665], [5.354, 0.035, 5.685], [4.251, 8.74, 12.158], [2.321, 7.546, 5.648], [7.644, 6.083, 17.982], [8.994, 0.717, 17.855], [3.584, 4.447, 23.923], [6.029, 7.942, 23.971], [0.096, 2.557, 19.416], [6.349, 6.19, 22.158], [7.466, 0.942, 22.438], [2.135, 8.79, 15.274], [3.628, 6.187, 21.962], [3.954, 9.889, 18.439], [2.47, 7.792, 20.19], [8.883, 9.689, 21.962], [7.466, 4.441, 22.444], [8.837, 7.942, 23.919], [3.583, 0.943, 23.914], [2.217, 7.939, 22.44], [6.024, 0.937, 23.963], [3.662, 6.06, 19.844], [7.8, 0.979, 20.24], [5.209, 2.521, 17.921], [8.681, 9.739, 19.476], [8.904, 5.332, 15.452], [8.83, 0.944, 23.915], [5.266, 0.161, 15.678], [0.589, 9.487, 14.139], [10.131, 6.19, 23.547], [2.812, 5.548, 18.007], [2.217, 4.441, 22.445], [4.882, 9.688, 23.542], [6.348, 2.692, 22.156], [1.103, 9.69, 22.16], [6.229, 4.484, 18.393], [0.436, 5.973, 16.868], [6.028, 4.437, 23.974], [9.414, 7.862, 18.279], [8.876, 2.695, 21.962], [4.88, 6.188, 23.55], [2.214, 0.942, 22.443], [3.627, 2.698, 21.964], [1.162, 4.339, 18.566], [7.469, 7.939, 22.444], [0.391, 1.245, 17.908], [1.098, 6.189, 22.153], [7.433, 7.585, 15.894], [4.891, 4.382, 19.864], [7.819, 8.057, 20.337], [0.236, 4.355, 15.407], [8.835, 4.447, 23.92], [3.63, 9.687, 21.958], [1.097, 2.69, 22.153], [9.906, 7.972, 15.136], [0.209, 3.163, 16.917], [10.029, 3.048, 14.158], [7.63, 4.52, 20.263], [3.497, 9.939, 16.491], [0.154, 10.148, 19.476], [10.13, 9.689, 23.549], [8.64, 6.306, 19.784], [0.779, 7.938, 23.97], [0.773, 0.942, 23.972], [4.879, 2.69, 23.549], [2.319, 4.441, 20.275], [0.778, 4.438, 23.97], [5.318, 6.695, 18.901], [3.586, 7.941, 23.912], [2.24, 9.691, 19.499], [10.128, 2.69, 23.547], [6.12, 7.833, 17.467], [2.386, 2.687, 18.065], [8.685, 2.745, 19.809], [6.353, 9.688, 22.15], [8.876, 6.192, 21.962], [4.363, 7.999, 16.509], [2.512, 6.732, 16.175], [8.088, 7.53, 13.474], [10.012, 0.459, 14.901], [6.884, 1.105, 17.099], [10.18, 5.183, 19.515], [7.711, 3.109, 18.082], [4.936, 4.175, 12.182], [4.476, 1.313, 14.114], [3.818, 2.465, 19.722], [7.855, 1.999, 15.192], [7.298, 3.294, 12.514], [1.684, 10.268, 17.505], [5.174, 2.878, 14.722], [2.416, 0.923, 20.358], [5.547, 4.827, 16.533], [6.975, 9.516, 18.096], [9.177, 7.015, 16.593], [7.037, 4.17, 14.985], [8.645, 6.316, 11.918], [3.713, 3.378, 16.403], [2.23, 4.77, 15.243]]}, "structure_after_r2SCAN": {"cell_angstrom": [10.5, 10.5, 29.0], "elements": "Si Si O O Si O O Si O Si Si Si O O O O Si Si O O O O Si O O O O O Si O Si O O O O O Si O Si O Si O O O O O O O O O Si O Si Si Si Si O Si O O O O O Si Si O O O O O O Si O O O O O O Hf O O O O O Hf O O Hf O Hf O O Hf O O O Hf Hf O Hf Hf O O Hf O O O O Hf Hf O Hf Hf Hf O O O O Hf O O O O O O O Hf O Hf Hf O O Hf O O O O Hf Hf Hf O Hf O O O Dy Dy O Dy O O O Nb Dy O O O O O O O Nb Dy O Dy O", "tags": "1001111011100101110100101010010110101001110001111110100011100001001110101122122121122222211111211212222112122221212111122211111121222121212111221111111111111111111111", "positions_angstrom": [[6.437, 4.634, 12.047], [10.06, 7.42, 6.125], [2.42, 7.739, 7.263], [3.489, 8.087, 9.609], [9.022, 2.029, 14.186], [0.661, 3.506, 9.25], [4.38, 4.476, 9.651], [6.4, 3.985, 6.671], [5.427, 9.979, 10.217], [1.954, 1.402, 11.826], [8.045, 2.186, 11.489], [7.18, 6.887, 5.818], [9.618, 8.591, 7.176], [5.488, 0.526, 12.714], [2.889, 2.609, 8.187], [0.64, 9.797, 9.97], [0.922, 3.772, 10.812], [7.888, 4.404, 9.43], [6.654, 5.325, 5.728], [0.187, 5.078, 11.33], [2.307, 5.9, 5.467], [6.117, 7.909, 5.088], [3.833, 4.807, 11.12], [0.992, 3.598, 6.661], [3.218, 2.009, 12.632], [8.722, 7.001, 5.259], [10.248, 7.511, 10.196], [6.251, 1.048, 8.235], [8.091, 9.01, 7.541], [6.616, 5.641, 13.298], [3.432, 8.661, 8.113], [2.425, 1.02, 10.318], [2.443, 4.078, 11.183], [0.709, 1.144, 8.108], [6.763, 4.95, 10.488], [4.889, 4.062, 7.24], [9.618, 6.137, 10.713], [2.571, 5.163, 7.942], [4.986, 8.916, 5.713], [1.768, 8.038, 11.68], [1.645, 0.233, 9.116], [9.993, 8.942, 12.458], [0.806, 8.001, 5.22], [0.138, 6.085, 6.885], [6.625, 2.439, 6.09], [6.766, 8.814, 12.217], [7.332, 1.016, 10.684], [9.013, 5.531, 9.351], [0.684, 2.42, 11.672], [8.566, 3.116, 10.234], [3.283, 7.856, 11.186], [2.778, 10.134, 8.106], [0.382, 8.665, 11.104], [1.266, 2.675, 7.996], [3.678, 4.028, 8.307], [6.469, 0.862, 6.61], [3.754, 6.359, 11.506], [5.503, 9.658, 11.821], [2.945, 1.576, 15.216], [7.447, 4.266, 7.87], [7.717, 10.283, 6.554], [4.834, 8.659, 7.319], [3.55, 8.438, 5.026], [6.708, 0.143, 9.503], [1.484, 5.181, 6.716], [7.299, 7.582, 7.304], [1.468, 0.17, 12.711], [7.796, 9.531, 9.036], [8.849, 1.385, 12.682], [5.354, 0.035, 5.685], [4.113, 8.875, 12.12], [2.321, 7.546, 5.648], [7.344, 6.499, 17.647], [8.626, 1.39, 17.732], [3.183, 4.855, 23.529], [5.628, 8.349, 23.577], [-0.253, 3.069, 18.957], [5.948, 6.597, 21.765], [7.065, 1.349, 22.045], [1.889, 9.053, 15.08], [3.227, 6.594, 21.569], [3.628, 10.351, 18.176], [2.096, 8.193, 19.804], [8.482, 10.097, 21.568], [7.066, 4.848, 22.051], [8.436, 8.35, 23.526], [3.182, 1.35, 23.52], [1.817, 8.346, 22.047], [5.624, 1.345, 23.57], [3.311, 6.477, 19.478], [7.347, 1.391, 19.886], [4.88, 2.95, 17.683], [8.344, 10.164, 19.207], [8.712, 5.838, 15.146], [8.43, 1.351, 23.521], [5.093, 0.375, 15.472], [0.36, 9.878, 14.099], [9.73, 6.597, 23.154], [2.571, 5.897, 17.622], [1.817, 4.848, 22.051], [4.482, 10.095, 23.148], [5.947, 3.099, 21.763], [0.702, 10.098, 21.767], [5.826, 4.95, 18.124], [0.308, 6.462, 16.402], [5.627, 4.844, 23.58], [9.14, 8.288, 18.062], [8.476, 3.102, 21.569], [4.479, 6.596, 23.156], [1.814, 1.349, 22.049], [3.226, 3.105, 21.57], [0.844, 4.78, 18.138], [7.068, 8.347, 22.05], [0.094, 1.708, 17.423], [0.698, 6.597, 21.76], [7.2, 7.975, 15.645], [4.514, 4.8, 19.608], [7.415, 8.451, 19.954], [0.029, 4.853, 14.958], [8.434, 4.855, 23.526], [3.23, 10.095, 21.564], [0.697, 3.098, 21.759], [9.564, 8.552, 15.038], [-0.086, 3.678, 16.471], [9.599, 3.508, 13.898], [7.314, 4.882, 19.851], [3.226, 10.274, 16.252], [-0.203, 10.578, 19.076], [9.729, 10.096, 23.156], [8.308, 6.705, 19.464], [0.378, 8.345, 23.576], [0.373, 1.349, 23.578], [4.479, 3.098, 23.155], [1.945, 4.85, 19.875], [0.377, 4.845, 23.577], [5.024, 7.049, 18.586], [3.186, 8.348, 23.519], [1.856, 10.116, 19.164], [9.728, 3.098, 23.153], [5.932, 8.227, 17.197], [2.018, 3.047, 17.643], [8.321, 3.072, 19.297], [5.953, 10.096, 21.757], [8.476, 6.599, 21.568], [4.175, 8.384, 16.26], [2.513, 7.007, 15.744], [7.955, 7.625, 13.387], [10.082, 1.059, 15.019], [6.517, 1.505, 16.887], [9.913, 5.78, 18.998], [7.357, 3.662, 17.554], [4.881, 4.174, 12.138], [4.497, 1.532, 13.955], [3.403, 2.899, 19.366], [7.682, 2.195, 15.08], [7.191, 3.227, 12.419], [1.366, 10.67, 17.158], [5.176, 3.077, 14.671], [1.994, 1.361, 19.985], [5.179, 5.255, 16.239], [6.751, 9.951, 17.784], [8.981, 7.418, 16.403], [6.968, 4.422, 15.089], [8.665, 6.332, 11.944], [3.455, 3.695, 16.039], [2.049, 5.058, 14.834]]}, "notes_on_the_results": {"known_limit": "Where our DFT code holds a lanthanide's 4f shell in the core, it uses pslibrary's PAW files with an added f projector. That projector was set by agreement with VASP, so a repeat in VASP isn't wholly independent. "}, "run_times": ["melt and quench of 2 cells with the learned potential PET-MAD, 64 runs (166 atoms): 2,020 to 5,031 s each on 4 vCPUs (AMD EPYC, Intel Xeon).", "r²SCAN relaxation in our DFT code, 128 runs (166 atoms): 117 to 952 s each on 16 vCPUs (AMD EPYC, Intel Xeon).", "HSE06 single point in our DFT code, 4 runs (166 atoms): 514 to 1,185 s each on 16 vCPUs (AMD EPYC, Intel Xeon)."]}